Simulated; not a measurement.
{"formula": "PdSi64", "space_group": "R-3m", "property": "electric field gradients and quadrupole couplings", "method": {"name": "r²SCAN", "program": "dft", "known_error": "In our tests on 74 crystals, 83 quadrupole couplings of various elements lay typically 10% from the measured ones, and within 25% four times in five, though small ones can be far off."}, "notes": ["The gradients are for atoms at rest. Vzz is the tensor's principal value of largest size. A site's number counts its element's sites in the structure's order.", "The remaining notes are on the crystal's structure and ground state.", "In an intermetallic compound, boride, carbide or silicide of a transition metal, the gap in r²SCAN can be too wide as well as too narrow."], "caution": "Some of these results are doubtful; see the notes after them.", "values": {"sites": {"Pd": {"Vzz_1e21_V_per_m2": null}, "Si1": {"Vzz_1e21_V_per_m2": 0.21, "asymmetry": 0.0, "Vzz_axis": "along c (towards a neighbouring Si)"}, "Si2": {"Vzz_1e21_V_per_m2": -0.125, "asymmetry": 0.0, "Vzz_axis": "along c (towards a neighbouring Si)"}, "Si3": {"Vzz_1e21_V_per_m2": -0.129, "asymmetry": 0.7, "Vzz_axis": "at right angles to c"}, "Si4": {"Vzz_1e21_V_per_m2": -0.07, "asymmetry": 0.64, "Vzz_axis": "at 13° to its shortest bond (to Si)"}, "Si5": {"Vzz_1e21_V_per_m2": 0.34, "asymmetry": 0.03, "Vzz_axis": "towards a neighbouring Si"}, "Si6": {"Vzz_1e21_V_per_m2": -1.82, "asymmetry": 0.09, "Vzz_axis": "at 12° to its shortest bond (to Si)"}, "Si7": {"Vzz_1e21_V_per_m2": 0.62, "asymmetry": 0.55, "Vzz_axis": "towards a neighbouring Si"}, "Si8": {"Vzz_1e21_V_per_m2": 0.129, "asymmetry": 0.05, "Vzz_axis": "towards a neighbouring Si"}, "Si9": {"Vzz_1e21_V_per_m2": 0.094, "asymmetry": 0.96, "Vzz_axis": "at 44° to its shortest bond (to Si)"}, "Si10": {"Vzz_1e21_V_per_m2": 0.177, "asymmetry": 0.63, "Vzz_axis": "at 71° to its shortest bond (to Si)"}}}, "structure": {"cell": {"a": 15.459, "c": 18.898}, "sites": [["Pd", "3a", 0, 0, 0], ["Si", "6c", 0, 0, 0.1846], ["Si", "6c", 0, 0, 0.3102], ["Si", "18h", 0.0829, 0.9171, 0.3534], ["Si", "18h", 0.0829, 0.9171, 0.4784], ["Si", "18h", 0.0845, 0.9155, 0.8539], ["Si", "18h", 0.0882, 0.9118, 0.9784], ["Si", "18h", 0.1646, 0.8354, 0.6431], ["Si", "18h", 0.1665, 0.8335, 0.5186], ["Si", "36i", 0.0004, 0.25, 0.3131], ["Si", "36i", 0.0003, 0.2505, 0.8117]], "relaxed_in": "r²SCAN", "starting_structure": "a calculated one from the Open Quantum Materials Database"}, "ground_state": {"method": "r²SCAN", "program": "dft", "energy_above_hull_meV_per_atom": 29, "magnetic_order": "none"}, "notes_on_the_results": {"notes": ["In 10²¹ V/m², Vzz comes out as +14.1 (asymmetry 0.00) at Pd. That isn't given as a value, since it's what is left of large parts that cancel, on which our codes have disagreed.", "By Löwdin's projections, Si5's p orbital along the axis of Vzz holds 0.93 electrons, and the two across it 0.93 each on average; Si6's p orbital along the axis of Vzz holds 0.97 electrons, and the two across it 0.94 each on average; Si7's p orbital along the axis of Vzz holds 0.91 electrons, and the two across it 0.94 each on average. These counts move charge from anions to cations, so they compare only between sites with like neighbours, and to about 0.03 electron. In our tests an imbalance of under 0.2 electron followed the gradient poorly.", "Where the asymmetry is near 1, Vzz's sign and axis say little."]}, "run_times": {"this_property": ["r²SCAN single point with electric field gradients (65 atoms, 32 k-points): 15 s on 16 vCPUs (AMD EPYC).", "r²SCAN single point (65 atoms, 32 k-points): 19 s on 16 vCPUs (AMD EPYC).", "Together these used 9.1 vCPU-minutes."]}}